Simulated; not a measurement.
{"film": "amorphous In–Ga oxide (In:Ga = 2:1)", "defect": "an oxygen vacancy", "method": "Plane-wave PAW DFT in VASP 6.6.1, with the potentials In_d, Ga_d_GW, Zn, O and H, at 450 eV, in a periodic amorphous cell of about 72 metal atoms, made self-consistent at the one k-point (¼, ¼, ¼). Each run begins with a rough one in PBEsol, which in a charged cell gives a BRMIX warning, as it starts from neutral atoms. Every run is a single point at a structure that r²SCAN relaxed in our DFT code, in a cell that a learned potential had quenched. A defect's structure is a minimum from a search about one site. It needn't be the lowest there, nor its charge the stable one. The cell has one defect for about 100 O, and a uniform background cancels any charge. Its O are matched to the perfect film's by the least movement, which also names any vacant site, and a distance from the defect is from the nearest of that site and its H. r²SCAN and LAK are meta-GGAs, and HSE06 is a screened hybrid. A shift is a core electron's binding energy, as XPS sees it, less its element's mean in the perfect cell. An initial-state shift has no hole, and is that of the depth of r²SCAN's 1s level, for the metals too. A shift with the hole comes from the cost in total energy of taking an electron from one atom's O 1s, In 3d, Ga 2p or Zn 2p shell and out of the cell, while the valence electrons relax, without spin, and the atoms and the other core electrons are held. That cost less the 1s level's depth is set against its mean over eight O, or two atoms of that metal, drawn at random from the perfect cell, and the difference is added to the initial-state shift. A defect's cell is aligned with the perfect one on the levels of the half of the atoms that lie furthest from the defect. The atoms described are any hydroxyl's O, the nearest metal to any H on metal and, where electrons are trapped, the nearby metal or pair of metals whose spheres gain most s electrons in r²SCAN. Beside an H, those must also match the metals that hold the electrons in our DFT code. If that leaves no O or no metal, the most changed one is added, which is that within 4 Å whose 1s level the defect moves most, up or down. In, Ga and Zn count as bonded to O within 2.65, 2.35 and 2.5 Å, and to H within 2.45, 2.2 and 2.25, and H to O within 1.3.", "film's_making": "The film is modelled by 8 cubic, periodic and stoichiometric cells of 180 atoms, with no surface and no hydrogen of their own. A learned potential cooled each from a melt, at 10 K/ps from 1,900 to 700 K, at no pressure. r²SCAN relaxed the cells to zero pressure, though a cube keeps a shear stress of about 1 GPa, and aged them: it put a vacancy (neutral, and +2) or a proton at each O, or a hydride beside each metal atom, relaxed, undid that and relaxed again, and kept any form that was over 0.04 eV lower with no O–O or metal–metal bond. A wider search can still find lower ones. A sputtered or ALD film isn't made so, and its structure may differ.", "known_errors": "An initial-state shift can have the wrong sign beside a defect: in our first 450 or so defects, r²SCAN's hole added 0.4 to 1.0 eV at a hydroxyl, and took 0.3 to 1.0 eV from a metal with trapped electrons, 0.2 ± 0.1 from a hydride's metal and 0.1 ± 0.2 from an O beside a vacancy. Beside a charged defect that was alone, with no free carriers, the shifts would be roughly 0.2 eV higher for each positive charge and lower for each negative one, which can be 100% of them, and that isn't added. The few drawn atoms leave the zero of the shifts with a hole unsure by about 0.04 eV, or 8% of a shift of 0.5 eV. In five defects' cells, a cutoff of 600 eV or four k-points moved r²SCAN's shifts by at most 0.01 eV, or 2% of their mean size. Between gases, such shifts were within about 5% of those of PySCF with all electrons, though each metal had only two or three gases. No larger cell was tried, and no second code has repeated a film.", "lab_check": "Against hydroxyls' measured O 1s shifts in eight crystalline hydroxides and oxyhydroxides, r²SCAN's were 14% (0.16 eV) off on average, mostly too small, which passes our bar of 25%. LAK's and HSE06's were 12% off. In amorphous InGaZnO₄, ZnGa₂O₄ and ZnAl₂O₄, seven separations of O 1s from a metal's line, less the same in that metal's own oxide, were 92% (0.23 eV) off in r²SCAN, which misses that bar, though the sources themselves scatter by 0.1 to 0.3 eV. The shifts of metal–metal bonds in GaSe and InSe had the right sign and were 33% too small, but are too few for a test. No shift at a vacancy or a hydride was checked.", "series": "XPS shifts: oxygen vacancies in amorphous In–Ga oxide (In:Ga = 2:1)", "cell": {"name": "cell 4, site 168", "atoms_with_no_defect": "In48 Ga24 O108", "side_Å": 13.19, "film's_density_g/cm³": 6.44}, "charge": "+2", "metals_about_the_vacant_site_in_the_perfect_film": "InGa2", "atoms_within_4_Å_of_the_defect_or_described_below,_by_their_numbers_in_this_cell,_xyz_in_Å": "the vacant site: 0.00 0.00 0.00; Ga 69: 0.55 0.29 2.02; In 34: 1.17 -1.12 -1.50; O 145: -0.22 -1.49 1.72; O 87: -1.25 0.81 1.99; Ga 71: -2.03 -0.82 1.35; O 115: -0.62 -0.48 -2.47; O 170: 1.81 1.43 1.30; Ga 55: -2.08 0.51 -1.79; O 91: -2.83 -0.07 -0.20; O 72: 0.09 -2.87 -0.89; O 146: 2.95 -0.32 -0.87; O 116: 0.00 3.21 0.00; O 176: 2.64 -2.05 1.02; O 150: -1.85 2.25 -2.02; In 42: 0.14 2.99 -2.03; O 126: -2.63 -2.50 0.71; O 168: 1.81 -0.23 3.26; In 21: 1.11 -3.44 1.01; O 147: 2.00 0.04 -3.22; O 125: 2.26 2.62 -1.65; In 20: 2.17 3.30 0.35", "about_this_form": ["The film doesn't go back once this defect is undone, so its changes include a lasting rearrangement."], "atoms": [{"line": "O 1s of atom 87", "is": "the most changed O within 4 Å", "neighbours_(and_how_many_O_each_metal_has)": "Ga at 1.87 Å (4 O), Ga at 1.92 Å (5 O), In at 2.10 Å (6 O)", "from_the_defect_Å": 2.48, "in_the_perfect_film": "Ga at 1.83 Å (5 O), In at 2.03 Å (5 O), In at 2.14 Å (5 O)", "moved_from_there_Å": 0.9, "initial-state_shift_in_r²SCAN_eV": 0.29, "of_which_the_change_from_the_perfect_film_eV": 0.76, "shift_with_the_hole_eV": {"r²SCAN": 0.47, "LAK": 0.48, "HSE06": 0.48}}, {"line": "In 3d of atom 34", "is": "the most changed metal within 4 Å", "neighbours": "O at 2.06, 2.13, 2.14, 2.20 and 2.24 Å; nearest metal Ga at 3.05 Å", "from_the_defect_Å": 2.21, "in_the_perfect_film": "O at 2.10, 2.15, 2.17, 2.21, 2.22 and 2.26 Å; nearest metal Ga at 3.03 Å", "moved_from_there_Å": 0.18, "initial-state_shift_in_r²SCAN_eV": 0.67, "of_which_the_change_from_the_perfect_film_eV": 0.61, "shift_with_the_hole_eV": {"r²SCAN": 0.52, "LAK": 0.56, "HSE06": 0.59}}], "other_atoms_within_4_Å": {"columns": "the atom (and its neighbours), its distance from the defect in Å, its initial-state shift in r²SCAN, and the change in that from the perfect film, in eV", "rows": ["Ga 69 (4 O, was 5 O) 2.12 0.33 0.38", "O 145 (In2Ga2) 2.29 0.50 0.57", "Ga 71 (5 O) 2.57 0.21 0.39", "O 115 (In3Ga) 2.59 0.53 0.21", "O 170 (In2Ga) 2.65 -0.10 0.46", "Ga 55 (4 O) 2.79 -0.03 -0.12", "O 91 (InGa2, was In2Ga2) 2.84 0.23 -0.24", "O 72 (In3Ga) 3.01 0.48 0.19", "O 146 (InGa2) 3.09 -0.22 0.34", "O 116 (In2Ga) 3.21 -0.56 0.00", "O 176 (In2Ga, was In2Ga2) 3.49 -0.37 -0.75", "O 150 (In2Ga) 3.54 -0.33 -0.07", "In 42 (5 O) 3.62 -0.50 -0.07", "O 126 (InGa3) 3.69 -0.38 -0.38", "O 168 (In3Ga) 3.73 -0.02 0.29", "In 21 (6 O) 3.76 -0.21 -0.15", "O 147 (In2Ga2) 3.79 -0.07 0.09", "O 125 (In2Ga2) 3.83 0.24 0.03", "In 20 (6 O) 3.96 -0.17 0.08"]}, "initial-state_shifts_in_r²SCAN_of_the_cell's_107_O": {"mean_change_from_the_perfect_film_of_the_14_within_4_Å_eV": 0.11, "greatest_eV": {"here": 0.69, "at_the_same_sites_in_the_perfect_film": 0.6}, "number_over_+0.8_eV": {"here": 0, "at_the_same_sites_in_the_perfect_film": 0}}, "rough_addition_to_the_shifts_beside_the_defect_if_it_were_alone,_with_no_background_or_free_carriers,_as_a_point_charge_in_the_film's_calculated_static_permittivity_eV": 0.34, "mean_seconds_for_one_hole_on_16_vCPUs,_with_the_last_two_starting_from_r²SCAN's_orbitals": {"the start in PBEsol": 298, "r²SCAN": 454, "LAK": 647, "HSE06": 2661}, "run_times": ["r²SCAN ground state, with core levels and field gradients, in VASP, 2 runs (179 to 180 atoms): 619 to 1,107 s each on 16 vCPUs (AMD EPYC, Intel Xeon).", "single points with a core hole in r²SCAN, then LAK, then HSE06, in VASP, 2 runs (179 atoms): 3,504 to 4,619 s each on 16 vCPUs (AMD EPYC, Intel Xeon).", "LAK ground state, with core levels and field gradients, in VASP (179 atoms): 1,007 s on 16 vCPUs (AMD EPYC).", "HSE06 ground state, with core levels and field gradients, in VASP (179 atoms): 3,621 s on 16 vCPUs (Intel Xeon)."]}